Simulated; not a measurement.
{"formula": "FeH2C8O8F12", "space_group": "P-1", "property": "band gap", "method": {"name": "HSE06, without phonons or spin–orbit coupling", "program": "dft", "known_error": "In our tests on 44 magnetic insulators of 3d metals, HSE06 missed the measured gap, mostly an edge of absorption, by 0.7 eV on average, and was usually too wide."}, "notes": ["The least direct gap is taken within one spin.", "HSE06's band edges were sought on its k-mesh, at points where the ground state's bands lie at or near their edges, and where its own levels pointed to a narrower gap. So a place that symmetry doesn't fix is usually taken from those bands, and is only rough.", "Excitations within a partly filled d shell can absorb light far below this gap.", "Coordinates of k are in the reciprocal axes of the conventional cell.", "The remaining notes are on the crystal's structure and ground state.", "r²SCAN+U+rVV10 can choose the wrong magnetic order, or give one to a crystal that really has none."], "caution": "The crystal's structure or ground state is in some doubt; see the notes after the results.", "values": {"band_gap_eV": 3.91, "gap_type": "indirect, but nearly direct", "valence_top_at": "zone-boundary point k = (0, 0.5, 0)", "conduction_bottom_at": "zone-boundary point k = (0.5, 0, −0.5)", "least_direct_gap_eV": 3.93, "least_direct_gap_at": "near k = (0.25, 0, −0.5)", "sizes_of_the_largest_moments_within_atomic_spheres_μB": {"Fe": 3.5}}, "structure": {"cell": {"a": 8.094, "b": 9.44, "c": 10.58, "alpha": 113.6, "beta": 97.06, "gamma": 92.34}, "sites": [["Fe", "2i", 0.254, 0.107, 0.4929], ["H", "2i", 0.1693, 0.1153, 0.2196], ["H", "2i", 0.3177, 0.36, 0.7753], ["C", "2i", -0.0013, 0.5358, 0.7186], ["C", "2i", 0.0765, 0.9896, 0.6938], ["C", "2i", 0.1207, 0.4093, 0.6938], ["C", "2i", 0.1777, 0.0448, 0.842], ["C", "2i", 0.3429, 0.7358, 0.1479], ["C", "2i", 0.3721, 0.245, 0.2935], ["C", "2i", 0.4341, 0.8135, 0.3002], ["C", "2i", 0.4984, 0.3458, 0.2588], ["O", "2i", 0.0772, 0.0495, 0.3142], ["O", "2i", 0.1081, 0.3019, 0.5792], ["O", "2i", 0.1486, -0.0066, 0.5994], ["O", "2i", 0.2492, 0.1791, 0.1923], ["O", "2i", 0.2321, 0.4372, 0.8022], ["O", "2i", 0.3594, 0.9071, 0.3863], ["O", "2i", 0.3964, 0.233, 0.4047], ["O", "2i", 0.4216, 0.226, 0.6768], ["F", "2i", 0.0148, 0.3904, 0.1476], ["F", "2i", 0.0562, 0.6399, 0.673], ["F", "2i", 0.1265, 0.9613, 0.9089], ["F", "2i", 0.1524, 0.526, 0.3547], ["F", "2i", 0.1542, 0.1941, 0.9147], ["F", "2i", 0.2017, 0.6517, 0.1405], ["F", "2i", 0.3008, 0.8453, 0.1026], ["F", "2i", 0.3417, 0.0362, 0.8395], ["F", "2i", 0.4025, 0.5577, 0.6256], ["F", "2i", 0.4202, 0.4294, 0.198], ["F", "2i", 0.4385, 0.6432, 0.0624], ["F", "2i", 0.4064, 0.7457, 0.8289]], "relaxed_in": "r²SCAN+U+rVV10 (U = 2.5 eV on Fe)", "starting_structure": "a measured one from the Crystallography Open Database"}, "ground_state": {"method": "r²SCAN+U+rVV10", "program": "dft", "energy_above_hull_meV_per_atom": 166, "band_gap_eV": 3.2, "magnetic_order": "ferromagnetic", "kind_of_order_is_decided_in_this_method": false}, "notes_on_the_results": {"notes": ["Both edges belong to the minority spin.", "The remaining notes are on the crystal's structure and ground state.", "The crystal's relaxation moved far from the starting structure.", "Its volume ends 12% smaller than in the measured structure from which it began. The calculation leaves out thermal and zero-point expansion.", "The magnetic order is undecided, since the lowest states are too close to rank with confidence."]}, "run_times": {"this_property": ["HSE06 single point with band energies (62 atoms, 8 k-points, bands at 5 k-points, spin-polarised): 6.1 min on 32 vCPUs (AMD EPYC)."]}}